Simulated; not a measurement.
{"formula": "K3Mg2Cl6F", "space_group": "I4/mmm", "property": "refractive index and optical absorption", "method": {"name": "r²SCAN+rVV10 by independent particles, moved to HSE06's gap, without excitons, local fields, phonons or spin–orbit coupling", "program": "dft", "known_error": "In our tests on 54 crystals with direct gaps over 1.2 eV, it missed the refractive index measured below the gap by 3% on average, while Abbe numbers were about a quarter too high, and absorption near the edge was often only half the measured."}, "notes": ["The onsets rest on HSE06's gap, which is too narrow in such halides, and leave out excitons, which lower a real edge and so take back part of that error. In our tests on five, that gap lay from 1.5 eV under the measured edge of absorption to 0.3 above it.", "The remaining notes are on the crystal's structure and ground state.", "The gap of a halide in r²SCAN+rVV10 is typically 25 to 35% too narrow, by our tests."], "values": {"refractive_index_at_long_wavelengths": 1.61, "electronic_permittivity": 2.59, "refractive_index_at_589_nm": 1.63, "refractive_index_at_589_nm_by_polarisation": {"across c": 1.63, "along c": 1.61}, "birefringence_at_long_wavelengths": 0.018, "birefringence_at_589_nm": 0.02, "abbe_number": 54, "onset_of_direct_absorption_at_1_per_μm_eV": 6.74, "onset_above_band_gap_eV": 0.21, "onset_of_direct_absorption_at_10_per_μm_eV": 7.48, "direct_absorption_at_589_nm_per_μm": 0, "efficiency_of_an_ideal_solar_cell_0.5_μm_thick_by_direct_absorption_percent": 0.0}, "structure": {"cell": {"a": 4.981, "c": 23.181}, "sites": [["K", "2a", 0, 0, 0], ["K", "4e", 0, 0, 0.1782], ["Mg", "4e", 0, 0, 0.417], ["Cl", "4e", 0, 0, 0.3095], ["Cl", "8g", 0, 0.5, 0.0845], ["F", "2b", 0, 0, 0.5]], "relaxed_in": "r²SCAN+rVV10", "starting_structure": "a calculated one, made by putting other elements into a structure from the Materials Project or the Crystallography Open Database and relaxing it with the learned potential PET-OMat"}, "ground_state": {"method": "r²SCAN+rVV10", "program": "dft", "energy_above_hull_meV_per_atom": 28, "magnetic_order": "none"}, "notes_on_the_results": {"notes": ["Every transition is moved up by 0.70 eV, which makes the least direct gap 6.72 eV, as in HSE06. The band gap in HSE06 is 6.53 eV, and without phonons nothing is absorbed between the two.", "The transition across r²SCAN+rVV10's least direct gap, at Γ, is allowed: its Kane energy 2|p|²/m is 4.37 eV, as a mean over polarisations (6.6 across c and 0.00 along c). That is summed over the 2 transitions within about 0.03 eV of the lowest.", "Some polarisation reaches 1 per μm at 6.73 eV, and at 6.90 eV all of them do, a spread of 0.17 eV. By axis, it is first reached at 6.73 eV across c and 6.90 eV along c.", "Up to 14 eV, the mean ε₂, smoothed by 0.1 eV, has a peak of 4.6 at 10.7 eV."]}, "run_times": {"this_property": ["HSE06 single point with band energies (12 atoms, 25 k-points, bands at 6 k-points): 12 s on 16 vCPUs (Intel Xeon).", "r²SCAN+rVV10 single point with independent-particle optics (12 atoms, 64 k-points, 106 bands, k·p interpolation between the k-points): 57 s on 4 vCPUs (Intel Xeon).", "r²SCAN+rVV10 single point with independent-particle optics (12 atoms, 64 k-points, 1 k-point for the optics, 34 empty bands): 33 s on 4 vCPUs (Intel Xeon).", "Together these used 9.2 vCPU-minutes."]}}